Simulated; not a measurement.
{"series": "Capture at the levels of Ag_i in α-quartz SiO₂", "what_changes": "the charge", "about": "These values are gathered from the members' own records, and the series may have further members that aren't given here. A pair of members is compared in the methods that have both. The methods disagree on it if two put it in opposite orders, each by more than any stated margin, and it's otherwise too close to tell if one is within that margin. Signs are counted likewise. A percentage is null where the mean size is within the margin. Agreement between methods doesn't show that they're right.", "quantities": [{"quantity": "the level above the valence band, in eV", "methods_and_checks": ["DFT, in supercells of 120 to 224 sites, with the screened hybrid HSE06, r²SCAN with 1/ε∞ of exact exchange (DD-r²SCAN), the middle-range hybrid HISS and plain r²SCAN. Each has its own band edges and its own curves, along the line between the two charges' minima. A small v is a vacancy. HSE06's levels passed their lab check, missing 55 measured ones, mostly in Si, Ge and GaN, by 0.13 eV on average (10% of the gap), while HISS's and r²SCAN's failed it. HSE06's differences within a host missed by 0.14 eV, nearly their own mean size, its only three in oxides were about 0.4 eV too shallow, and no gate oxide or silicon nitride was checked."], "members": [{"member": "(+2/+1)", "note": "Its own record has further notes. It's outside the gap in r²SCAN.", "HSE06": 0.19, "DD-r²SCAN": 1.58, "HISS": 0.69, "r²SCAN": -0.39}, {"member": "(+1/0)", "note": "0 is never the stable charge. Its own record has further notes.", "HSE06": 6.18, "DD-r²SCAN": 8.12, "HISS": 7.15, "r²SCAN": 5.18}], "agreement": {"margin": 0.03, "all methods": {"on_each_pair's_order": {"disagree": 0}}, "DD-r²SCAN against HSE06": {"on_each_member's_sign": {"disagree": 0}, "on_each_pair's_order": {"disagree": 0}, "mean_difference": 1.66, "mean_absolute_difference_as_percent_of_the_mean_size": 52.3, "mean_absolute_difference_in_changes_between_members_as_percent_of_their_mean_size": 9.2}, "HISS against HSE06": {"on_each_member's_sign": {"disagree": 0}, "on_each_pair's_order": {"disagree": 0}, "mean_difference": 0.735, "mean_absolute_difference_as_percent_of_the_mean_size": 23.1, "mean_absolute_difference_in_changes_between_members_as_percent_of_their_mean_size": 7.8}, "r²SCAN against HSE06": {"on_each_pair's_order": {"disagree": 0}, "mean_difference": -0.79, "mean_absolute_difference_as_percent_of_the_mean_size": 24.8, "mean_absolute_difference_in_changes_between_members_as_percent_of_their_mean_size": 7.0}}}, {"quantity": "the mean of the two charges' relaxation energies, in eV", "methods_and_checks": ["DFT, in supercells of 120 to 224 sites, with the screened hybrid HSE06, r²SCAN with 1/ε∞ of exact exchange (DD-r²SCAN), the middle-range hybrid HISS and plain r²SCAN. Each has its own band edges and its own curves, along the line between the two charges' minima. A small v is a vacancy. These missed their lab check: 20 in HSE06, mostly in GaN, were too large by 0.17 eV on average (53% of their mean), as an offset and not a factor, though changes within a host were good to 28%."], "members": [{"member": "(+2/+1)", "note": "Its own record has further notes. r²SCAN's rests on an extended curve.", "HSE06": 1.11, "DD-r²SCAN": 1.32, "HISS": 1.27, "r²SCAN": 0.88}, {"member": "(+1/0)", "note": "0 is never the stable charge. Its own record has further notes. HSE06's and r²SCAN's rest on an extended curve.", "HSE06": 1.81, "DD-r²SCAN": 2.01, "HISS": 1.96, "r²SCAN": 1.76}], "agreement": {"margin": 0.03, "all methods": {"on_each_member's_sign": {"disagree": 0}, "on_each_pair's_order": {"disagree": 0}}, "DD-r²SCAN against HSE06": {"on_each_member's_sign": {"disagree": 0}, "on_each_pair's_order": {"disagree": 0}, "mean_difference": 0.205, "mean_absolute_difference_as_percent_of_the_mean_size": 14.0, "mean_absolute_difference_in_changes_between_members_as_percent_of_their_mean_size": 1.4}, "HISS against HSE06": {"on_each_member's_sign": {"disagree": 0}, "on_each_pair's_order": {"disagree": 0}, "mean_difference": 0.155, "mean_absolute_difference_as_percent_of_the_mean_size": 10.6, "mean_absolute_difference_in_changes_between_members_as_percent_of_their_mean_size": 1.4}, "r²SCAN against HSE06": {"on_each_member's_sign": {"disagree": 0}, "on_each_pair's_order": {"disagree": 0}, "mean_difference": -0.14, "mean_absolute_difference_as_percent_of_the_mean_size": 9.6, "mean_absolute_difference_in_changes_between_members_as_percent_of_their_mean_size": 25.7}}}, {"quantity": "the classical barrier to capturing a hole, in eV, where the level is in the gap and the curves give one under 2.5", "methods_and_checks": ["DFT, in supercells of 120 to 224 sites, with the screened hybrid HSE06, r²SCAN with 1/ε∞ of exact exchange (DD-r²SCAN), the middle-range hybrid HISS and plain r²SCAN. Each has its own band edges and its own curves, along the line between the two charges' minima. A small v is a vacancy. These missed their lab check: half of 16 in HSE06 were 0.12 to 2.3 eV where the measured activation energy is under 0.09, so a high one doesn't show that the real capture is slow."], "members": [{"member": "(+2/+1)", "note": "Its own record has further notes.", "DD-r²SCAN": 0.01, "HISS": 0.07}, {"member": "(+1/0)", "note": "0 is never the stable charge. Its own record has further notes. HSE06's is over 2.5."}]}]}